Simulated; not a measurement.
{"material": "Er on diamond(110)", "family": "contacts to diamond", "design": {"semiconductor": "diamond", "face": "(110)", "contact": "Er", "termination": null}, "name": "Er on diamond(110)", "semiconductor": "diamond", "semiconductor_face": "(110)", "contact": "Er", "contact_structure": "hcp", "contact_space_group": "P6_3/mmc", "spin": "none, so any magnetic order is left out", "terminating_element": null, "segregated_element": null, "method": "Periodic cells of alternating semiconductor and contact, each with two interfaces and its own orientation of the contact, which takes the strain. The learned potential PET-MAD chose each cell's endings and arrangement. Our DFT code then relaxed all but the semiconductor's middle in r²SCAN (PAW, 480 eV). A barrier joins r²SCAN's Fermi level to the bulk's HSE06 band edges through the electrostatic potential in that middle, with spin–orbit coupling in the valence edge. It and the interface energy are means of the cell's two interfaces. The interface energy is against the bulk semiconductor and the strained contact, whose strain energy is the learned potential's, at the chemical potentials given, which are in the middle of any range that is left free, and against the pure element for any added atoms. That with no reservoir has each cell at the potentials that favour it least, of those that the two crystals allow. A relaxation has settled once its forces are under 0.12 eV/Å and the next step promises under 0.03 eV, or once they are under 0.35 eV/Å and two steps have gained under 0.03 eV.", "check_against_measurements": {"summary": "This method failed its comparison with measurements on such contacts. Against published hole barriers of 38 contacts on bare or terminated diamond, it was 0.62 eV off (root mean square), and 0.31 eV too high on average. The difference between two contacts or terminations was 0.66 eV off, which ties with the 0.67 eV of predicting none. Compounds and interface energies are unchecked. That comparison came before terminated faces were made to keep their order, and a rerun of most of those cases was no better. The calculated gap is 5.30 eV, against a measured 5.47 (as quoted by Baumann and Nemanich, Journal of Applied Physics 83, 2072, 1998). So these values are this method's, and aren't known to be a real contact's.", "properties": {}}, "known_limit": "Where our DFT code holds a lanthanide's 4f shell in the core, it uses pslibrary's PAW files with an added f projector. That projector was set by agreement with VASP, so a repeat in VASP isn't wholly independent.", "notes": ["with one cell, the barrier is that of the arrangement found, and another search could give a different one", "the 4f electrons of Er are held in the core, as for a trivalent atom", "every interface is clean and at 0 K; the search lets the outer 3 to 4 Å of each crystal mix, which for a reactive metal can take up most or all of the contact, as that may be only 11 Å thick", "the search is short and can miss the lowest arrangement, and the barriers have no image lowering or band bending", "the k-mesh is shifted to leave out the zone's centre, so states at a band's very edge aren't sampled; a negative barrier means that the Fermi level lies in the band, and its size is rough", "VASP supplied the band edges' small steps from the k-mesh to the true extrema, and the spin–orbit shift", "the learned potential was given Y in place of Er"], "caution": "Some of these results are doubtful; see the notes after them.", "electron_barrier_eV": 4.03, "hole_barrier_eV": 1.26, "hse06_band_gap_eV": 5.3, "interface_energy_J_per_m2": 2.53, "interface_energy_with_no_reservoir_J_per_m2": 2.53, "values_are": "means over the cells", "cells_without_a_result": 0, "barrier_standard_error_eV": 0.14, "barrier_standard_error_is": "from the 0.14 eV by which such a contact's cells usually scatter", "chemical_potentials_against_the_elements_eV": {"C": 0.0, "Er": 0.0}, "cells": [{"contact_face": "(10-11)", "contact_strains_percent": [5.6, -6.7], "area_angstrom2": 44.8, "formula": "C120Er20", "electron_barrier_eV": 4.03, "hole_barrier_eV": 1.26, "interface_energy_J_per_m2": 2.53, "k_mesh": [4, 4, 1], "largest_force_eV_per_angstrom": 0.258, "relaxation_settled": true, "thickest_mixed_layer_angstrom": 0.0, "contact_atoms": 20, "contact_atoms_over_3.6_angstrom_from_the_semiconductors": 12, "structure_from_the_learned_potential": {"lattice_angstrom": [[-5.035, 3.561, 0.0], [-2.518, -7.121, 0.0], [0.228, 0.177, 29.047]], "species": ["Er", "Er", "Er", "Er", "Er", "Er", "C", "C", "C", "C", "C", "C", "C", "C", "C", "C", "C", "C", "C", "C", "C", "C", "C", "C", "C", "C", "C", "C", "C", "C", "C", "C", "C", "C", "C", "C", "C", "C", "C", "C", "C", "C", "C", "C", "C", "C", "C", "C", "C", "C", "C", "C", "C", "C", "C", "C", "C", "C", "C", "C", "C", "C", "C", "C", "C", "C", "C", "C", "C", "C", "C", "C", "C", "C", "C", "C", "C", "C", "C", "C", "C", "C", "C", "C", "C", "C", "C", "C", "C", "C", "C", "C", "C", "C", "C", "C", "C", "C", "C", "C", "C", "C", "C", "C", "C", "C", "C", "C", "C", "C", "C", "C", "C", "C", "C", "C", "C", "C", "C", "C", "C", "C", "C", "C", "C", "C", "Er", "Er", "Er", "Er", "Er", "Er", "Er", "Er", "Er", "Er", "Er", "Er", "Er", "Er"], "cartesian_positions_angstrom": [[-2.198, -1.331, -11.517], [-3.405, -4.949, -11.49], [-4.737, -2.737, -8.838], [-3.32, 0.767, -8.746], [-1.539, -3.316, -8.637], [-2.815, -6.847, -8.61], [-4.998, -0.903, -6.998], [-6.304, -1.782, -6.996], [-2.569, -4.51, -6.958], [-3.708, -1.741, -6.967], [-2.459, -0.879, -6.937], [-3.83, -5.337, -6.937], [-5.06, -4.485, -6.934], [-1.214, -1.704, -6.893], [-3.782, 1.84, -6.795], [-5.009, 2.609, -6.758], [-2.523, -3.566, -5.696], [-5.026, -0.004, -5.698], [-3.761, -2.662, -5.701], [-5.029, -3.523, -5.702], [-1.258, -2.702, -5.691], [-6.288, -2.657, -5.691], [-2.508, 0.013, -5.658], [-1.274, 0.895, -5.657], [-3.766, 0.864, -5.64], [-2.518, -7.075, -5.638], [-5.032, -0.895, -4.424], [-2.514, -0.896, -4.41], [-6.289, -1.774, -4.42], [-2.519, -4.446, -4.416], [-3.769, -1.786, -4.415], [-5.034, -4.433, -4.417], [-1.258, -1.79, -4.413], [-3.783, -5.332, -4.405], [-5.035, 2.678, -4.393], [-3.774, 1.781, -4.392], [-2.518, 0.0, -3.147], [-3.777, -2.67, -3.147], [-5.036, -3.561, -3.147], [-3.777, 0.89, -3.147], [0.0, 0.0, -3.147], [-1.259, -2.67, -3.147], [-2.518, -3.561, -3.147], [-1.259, 0.89, -3.147], [-5.036, 0.0, -3.147], [-6.294, -2.67, -3.147], [-3.777, -5.341, -1.888], [-2.518, -0.89, -1.888], [-3.777, -1.78, -1.888], [-5.036, -4.451, -1.888], [-6.294, -1.78, -1.888], [-5.036, 2.67, -1.888], [-1.259, -1.78, -1.888], [-2.518, -4.451, -1.888], [-3.777, 1.78, -1.888], [-5.036, -0.89, -1.888], [-2.518, -3.561, -0.629], [-1.259, 0.89, -0.629], [-2.518, 0.0, -0.629], [-3.777, -2.67, -0.629], [-5.036, 0.0, -0.629], [-6.294, -2.67, -0.629], [0.0, 0.0, -0.629], [-1.259, -2.67, -0.629], [-5.036, -3.561, -0.629], [-3.777, 0.89, -0.629], [-1.259, -1.78, 0.629], [-2.518, -4.451, 0.629], [-3.777, -5.341, 0.629], [-2.518, -0.89, 0.629], [-3.777, 1.78, 0.629], [-5.036, -0.89, 0.629], [-6.294, -1.78, 0.629], [-5.036, 2.67, 0.629], [-3.777, -1.78, 0.629], [-5.036, -4.451, 0.629], [0.0, 0.0, 1.888], [-1.259, -2.67, 1.888], [-2.518, -3.561, 1.888], [-1.259, 0.89, 1.888], [-5.036, -3.561, 1.888], [-3.777, 0.89, 1.888], [-5.036, 0.0, 1.888], [-6.294, -2.67, 1.888], [-2.518, 0.0, 1.888], [-3.777, -2.67, 1.888], [-6.294, -1.78, 3.147], [-5.036, 2.67, 3.147], [-1.259, -1.78, 3.147], [-2.518, -4.451, 3.147], [-3.777, -1.78, 3.147], [-5.036, -4.451, 3.147], [-3.777, 1.78, 3.147], [-5.036, -0.89, 3.147], [-3.777, -5.341, 3.147], [-2.518, -0.89, 3.147], [-5.044, -3.56, 4.387], [-1.257, 0.884, 4.402], [-6.297, -2.657, 4.4], [-2.518, -0.01, 4.409], [0.002, -0.005, 4.411], [-3.78, 0.884, 4.414], [-2.532, -3.548, 4.412], [-1.267, -2.67, 4.42], [-3.787, -2.655, 4.414], [-5.038, 0.004, 4.423], [-5.038, -4.482, 5.632], [-3.764, -5.328, 5.646], [-6.318, -1.743, 5.656], [-2.533, -4.442, 5.668], [-3.783, 1.777, 5.673], [-5.041, 2.636, 5.69], [-2.508, -0.89, 5.689], [-3.779, -1.744, 5.686], [-1.268, -1.79, 5.701], [-5.049, -0.88, 5.704], [-5.071, -3.505, 6.775], [-6.299, -2.734, 6.807], [-3.729, -6.247, 6.896], [-2.466, 0.079, 6.906], [-2.501, -7.084, 6.915], [-3.828, -2.733, 6.888], [-3.74, 0.892, 6.964], [-2.571, -3.567, 6.966], [-1.307, -2.696, 6.999], [-5.035, 0.013, 7.007], [-4.532, -4.705, 8.606], [-3.164, -1.27, 8.624], [-6.488, -1.542, 8.75], [-5.071, 1.812, 8.863], [-1.357, 0.494, 11.473], [-2.578, -3.109, 11.548], [-4.54, -0.398, 11.944], [-5.821, -3.925, 11.933], [-6.952, -1.678, 14.31], [-5.696, 1.899, 14.293], [-3.885, -2.599, 14.779], [-2.624, 0.974, 14.743], [-6.27, -3.905, 17.152], [-5.031, -0.291, 17.108]]}, "structure_relaxed_in_r2scan": {"lattice_angstrom": [[-5.035, 3.561, 0.0], [-2.518, -7.121, 0.0], [0.028, 0.47, 28.621]], "species": ["Er", "Er", "Er", "Er", "Er", "Er", "C", "C", "C", "C", "C", "C", "C", "C", "C", "C", "C", "C", "C", "C", "C", "C", "C", "C", "C", "C", "C", "C", "C", "C", "C", "C", "C", "C", "C", "C", "C", "C", "C", "C", "C", "C", "C", "C", "C", "C", "C", "C", "C", "C", "C", "C", "C", "C", "C", "C", "C", "C", "C", "C", "C", "C", "C", "C", "C", "C", "C", "C", "C", "C", "C", "C", "C", "C", "C", "C", "C", "C", "C", "C", "C", "C", "C", "C", "C", "C", "C", "C", "C", "C", "C", "C", "C", "C", "C", "C", "C", "C", "C", "C", "C", "C", "C", "C", "C", "C", "C", "C", "C", "C", "C", "C", "C", "C", "C", "C", "C", "C", "C", "C", "C", "C", "C", "C", "C", "C", "Er", "Er", "Er", "Er", "Er", "Er", "Er", "Er", "Er", "Er", "Er", "Er", "Er", "Er"], "cartesian_positions_angstrom": [[-1.854, -1.27, -11.438], [-3.032, -4.928, -11.446], [-4.355, -2.835, -8.736], [-2.948, 0.849, -8.737], [-1.078, -3.245, -8.516], [-2.461, -6.536, -8.558], [-4.969, -0.938, -6.892], [-6.244, -1.742, -6.96], [-2.533, -4.462, -6.975], [-3.724, -1.726, -6.831], [-2.496, -0.925, -6.88], [-3.807, -5.326, -6.952], [-5.073, -4.485, -6.964], [-1.266, -1.689, -6.785], [-3.821, 1.805, -6.834], [-5.051, 2.576, -6.829], [-2.518, -3.578, -5.679], [-5.023, 0.004, -5.66], [-3.766, -2.705, -5.672], [-5.04, -3.558, -5.696], [-1.262, -2.714, -5.663], [-6.285, -2.669, -5.691], [-2.51, 0.035, -5.661], [-1.262, 0.902, -5.675], [-3.775, 0.872, -5.649], [-2.521, -7.08, -5.67], [-5.03, -0.902, -4.404], [-2.513, -0.896, -4.408], [-6.29, -1.78, -4.414], [-2.517, -4.461, -4.41], [-3.771, -1.79, -4.405], [-5.038, -4.449, -4.413], [-1.26, -1.778, -4.402], [-3.779, -5.334, -4.408], [-5.037, 2.668, -4.404], [-3.776, 1.787, -4.397], [-2.518, 0.0, -3.147], [-3.777, -2.67, -3.147], [-5.036, -3.561, -3.147], [-3.777, 0.89, -3.147], [0.0, 0.0, -3.147], [-1.259, -2.67, -3.147], [-2.518, -3.561, -3.147], [-1.259, 0.89, -3.147], [-5.036, 0.0, -3.147], [-6.294, -2.67, -3.147], [-3.777, -5.341, -1.888], [-2.518, -0.89, -1.888], [-3.777, -1.78, -1.888], [-5.036, -4.451, -1.888], [-6.294, -1.78, -1.888], [-5.036, 2.67, -1.888], [-1.259, -1.78, -1.888], [-2.518, -4.451, -1.888], [-3.777, 1.78, -1.888], [-5.036, -0.89, -1.888], [-2.518, -3.561, -0.629], [-1.259, 0.89, -0.629], [-2.518, 0.0, -0.629], [-3.777, -2.67, -0.629], [-5.036, 0.0, -0.629], [-6.294, -2.67, -0.629], [0.0, 0.0, -0.629], [-1.259, -2.67, -0.629], [-5.036, -3.561, -0.629], [-3.777, 0.89, -0.629], [-1.259, -1.78, 0.629], [-2.518, -4.451, 0.629], [-3.777, -5.341, 0.629], [-2.518, -0.89, 0.629], [-3.777, 1.78, 0.629], [-5.036, -0.89, 0.629], [-6.294, -1.78, 0.629], [-5.036, 2.67, 0.629], [-3.777, -1.78, 0.629], [-5.036, -4.451, 0.629], [0.0, 0.0, 1.888], [-1.259, -2.67, 1.888], [-2.518, -3.561, 1.888], [-1.259, 0.89, 1.888], [-5.036, -3.561, 1.888], [-3.777, 0.89, 1.888], [-5.036, 0.0, 1.888], [-6.294, -2.67, 1.888], [-2.518, 0.0, 1.888], [-3.777, -2.67, 1.888], [-6.294, -1.78, 3.147], [-5.036, 2.67, 3.147], [-1.259, -1.78, 3.147], [-2.518, -4.451, 3.147], [-3.777, -1.78, 3.147], [-5.036, -4.451, 3.147], [-3.777, 1.78, 3.147], [-5.036, -0.89, 3.147], [-3.777, -5.341, 3.147], [-2.518, -0.89, 3.147], [-5.04, -3.559, 4.404], [-1.261, 0.877, 4.399], [-6.294, -2.674, 4.4], [-2.52, 0.002, 4.408], [-0.0, -0.004, 4.41], [-3.783, 0.882, 4.412], [-2.52, -3.553, 4.403], [-1.263, -2.672, 4.41], [-3.777, -2.672, 4.401], [-5.04, 0.003, 4.417], [-5.044, -4.492, 5.654], [-3.769, -5.331, 5.647], [-6.296, -1.751, 5.655], [-2.527, -4.47, 5.647], [-3.789, 1.771, 5.684], [-5.044, 2.633, 5.682], [-2.511, -0.886, 5.685], [-3.78, -1.747, 5.672], [-1.275, -1.783, 5.693], [-5.041, -0.886, 5.684], [-5.056, -3.494, 6.825], [-6.285, -2.728, 6.815], [-3.714, -6.259, 6.856], [-2.464, 0.059, 6.943], [-2.488, -7.062, 6.885], [-3.809, -2.759, 6.824], [-3.784, 0.881, 6.981], [-2.581, -3.545, 6.874], [-1.323, -2.726, 6.95], [-5.062, 0.002, 6.978], [-4.734, -5.042, 8.547], [-3.526, -1.218, 8.551], [-6.688, -1.323, 8.65], [-5.342, 2.04, 8.712], [-1.34, 0.685, 11.464], [-2.498, -2.947, 11.484], [-4.482, -0.141, 11.79], [-5.806, -3.635, 11.705], [-6.859, -1.461, 14.136], [-5.597, 2.133, 14.136], [-3.796, -2.324, 14.52], [-2.512, 1.279, 14.501], [-6.099, -3.681, 16.896], [-4.9, -0.009, 16.872]]}}], "notes_on_the_results": {"notes": ["the learned potential has this contact's own cell up to 4% from r²SCAN's, so its choice of cells, and the strain energy that the interface energy rests on, are less sure"]}, "run_times": ["structure search with the learned potential PET-MAD (140 atoms): 893 s on 16 vCPUs (AMD EPYC).", "r²SCAN relaxation in our DFT code (140 atoms): 315 s on 16 vCPUs (Intel Xeon).", "r²SCAN single point in our DFT code (140 atoms): 319 s on 16 vCPUs (Intel Xeon)."]}